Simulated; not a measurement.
{"material": "amorphous Sn₃₇Ga₃₅In₂₈ oxide", "family": "amorphous oxide semiconductors", "design": {"base": "In", "second": "Sn", "second_percent": 37, "third": "Ga", "third_percent": 35, "fourth": null, "fourth_percent": 0}, "nominal_atomic_percent": {"Ga": 13.04, "In": 10.43, "O": 62.76, "Sn": 13.78}, "method": "One cell of this glass, which learned potentials quenched from the melt and DFT then relaxed. One cell's values scatter about the glass's. Springs kept the hot anions from pairing. So fast a quench leaves more disorder than a real glass has, and the composition may really crystallise or unmix. VASP then calculated the cells in r²SCAN+rVV10 at one k-point, without spin. A learned potential proposes how the ions follow a strain or a field, and directions in which it slides are pinned. That can leave one cell's modulus a fifth too high. The moduli are Voigt's averages, an upper bound. Neighbours are counted within 1.32 times the cation's usual distance to its three nearest anions, and their means are over the cations. The mean bond length averages each kind of bond's median. The formation energy is from the elements' crystals and molecules, with no correction. The electrons' responses are plain r²SCAN's. The spectrum is of independent electrons on a finer mesh, with the empty bands raised by HSE06's shift. Tauc's line is fitted where α is 30,000 to 200,000 per cm, and no gap is given where it ends well below the cells' lowest transitions. The index is at 633 nm, from ε∞ in a finite field, with that spectrum's dispersion.", "check_against_measurements": {"summary": "Against measurements on dense films and bulk glasses of oxides and oxynitrides, this method's mean error, and its root-mean-square error in a change, were: density 1% low and 5% (45 cases); Young's modulus 18% low and 21% (29 cases); index 1% high and 3% (34 cases); dielectric constant κ 3% low and 37% (76 cases); Tauc gap 13% low and 23% (31 cases, and 1 with no value). Over amorphous materials of all sorts, they were 1% high and 2% for 50 bond lengths, and 1% high and 13% for 53 coordination numbers. No formation energy or thermal conductivity was compared.", "properties": {"density": {"bar": "met", "least_change_taken_as_resolved": "12%"}, "Young's modulus": {"bar": "missed, with an error in a change of 21% (23% among films), against a bar of 11% and 64% for predicting no change", "least_change_taken_as_resolved": "26%"}, "refractive index": {"bar": "missed, with an error in a change of 4.1% among films, against a bar of 3.5% and 19% for predicting no change", "least_change_taken_as_resolved": "7%"}, "dielectric constant κ": {"bar": "missed, with an error in a change of 37% (45% among films), against a bar of 15% and 90% for predicting no change", "least_change_taken_as_resolved": "57%"}, "mean bond length": {"bar": "missed, with an error in a change of 2.7% among films, against a bar of 2% and 22% for predicting no change", "least_change_taken_as_resolved": "4%"}, "mean coordination number": {"bar": "missed, with an error in a change of 13% (15% among films), against a bar of 10% and 69% for predicting no change", "least_change_taken_as_resolved": "17%"}}}, "atoms_in_the_cell": {"Ga": 13, "In": 11, "O": 64, "Sn": 14}, "density_g_per_cm3": 6.12, "youngs_modulus_gpa": 91.472, "mean_coordination": 5.263, "mean_bond_length_angstrom": 2.038, "formation_energy_ev_per_atom": -1.835, "bulk_modulus_gpa": 80.334, "shear_modulus_gpa": 34.907, "failures": [], "structure_from_the_learned_potential": {"cubic_cell_side_angstrom": 10.986, "positions_angstrom": {"Ga": [[4.697, 7.694, 9.636], [10.427, 5.323, 0.249], [9.464, 0.181, 6.826], [0.446, 2.751, 10.391], [3.803, 6.039, 7.333], [3.901, 7.634, 1.579], [2.957, 0.964, 0.083], [6.84, 8.393, 1.13], [5.132, 8.825, 3.789], [10.24, 3.853, 3.584], [2.697, 10.838, 3.291], [7.578, 2.266, 7.0], [5.437, 0.546, 8.946]], "In": [[0.005, 8.688, 8.124], [6.183, 5.515, 0.247], [3.594, 5.783, 4.292], [7.415, 8.663, 8.314], [8.587, 0.298, 10.02], [6.808, 5.592, 6.155], [8.794, 8.454, 4.961], [1.211, 9.046, 5.189], [4.994, 2.752, 4.226], [2.051, 0.329, 7.852], [10.214, 10.536, 2.725]], "O": [[9.797, 4.323, 1.767], [2.116, 1.831, 6.468], [0.718, 2.183, 8.692], [8.672, 1.195, 8.135], [4.851, 3.741, 10.777], [4.737, 1.006, 10.694], [5.305, 8.407, 8.067], [4.2, 3.207, 2.148], [2.11, 8.102, 1.956], [3.646, 8.525, 10.856], [2.717, 10.733, 1.475], [2.057, 10.829, 9.894], [6.355, 7.602, 10.48], [3.33, 3.871, 4.943], [10.511, 5.633, 4.122], [3.348, 1.374, 3.99], [10.61, 8.471, 3.714], [7.795, 6.669, 4.616], [6.181, 1.516, 2.868], [7.873, 6.75, 7.606], [4.2, 10.935, 7.704], [8.378, 9.308, 0.953], [8.466, 10.263, 3.886], [10.604, 6.859, 1.325], [6.499, 1.878, 5.474], [0.715, 8.131, 9.968], [9.586, 3.886, 10.192], [10.707, 7.755, 6.328], [5.109, 4.727, 6.971], [8.45, 3.669, 4.003], [2.114, 5.304, 2.584], [3.275, 3.202, 8.643], [5.933, 9.315, 5.323], [0.597, 3.806, 5.782], [9.316, 9.303, 9.343], [0.966, 10.799, 3.981], [4.173, 5.96, 0.835], [1.113, 4.607, 10.816], [1.734, 6.928, 4.748], [0.168, 10.523, 7.123], [8.004, 4.057, 7.051], [2.319, 9.187, 6.993], [6.785, 10.376, 9.366], [5.849, 4.786, 4.278], [10.959, 9.771, 0.944], [6.099, 2.151, 8.288], [4.619, 7.146, 3.227], [6.9, 4.759, 9.456], [2.05, 2.461, 0.456], [5.385, 9.118, 1.966], [9.129, 1.433, 2.508], [3.416, 9.503, 4.382], [7.374, 1.683, 0.125], [7.239, 6.612, 1.758], [4.238, 7.128, 5.958], [7.079, 3.921, 1.504], [2.066, 5.493, 7.162], [10.571, 5.24, 7.815], [8.559, 9.528, 6.72], [9.299, 6.483, 10.19], [4.183, 6.024, 9.109], [10.154, 1.477, 0.028], [9.078, 1.497, 5.632], [0.551, 2.661, 3.222]], "Sn": [[7.471, 5.218, 3.17], [8.844, 2.757, 0.945], [0.335, 5.827, 6.03], [1.815, 9.293, 0.261], [2.913, 4.31, 0.952], [1.638, 3.526, 7.581], [4.308, 9.21, 6.518], [7.846, 1.268, 4.057], [5.676, 2.306, 1.056], [1.847, 2.541, 4.64], [5.141, 3.854, 8.778], [8.745, 5.148, 8.642], [9.849, 8.27, 0.061], [0.76, 6.845, 2.935]]}}, "structure_relaxed_by_dft": {"cubic_cell_side_angstrom": 10.962, "positions_angstrom": {"Ga": [[4.687, 7.668, 9.617], [10.404, 5.324, 0.251], [9.452, 0.172, 6.824], [0.44, 2.755, 10.356], [3.792, 6.011, 7.313], [3.902, 7.63, 1.579], [2.949, 0.97, 0.08], [6.837, 8.396, 1.129], [5.137, 8.807, 3.79], [10.208, 3.837, 3.602], [2.701, 10.803, 3.289], [7.587, 2.258, 6.985], [5.431, 0.53, 8.926]], "In": [[0.086, 8.647, 8.116], [6.183, 5.511, 0.242], [3.58, 5.765, 4.274], [7.413, 8.639, 8.296], [8.571, 0.273, 10.029], [6.767, 5.588, 6.133], [8.756, 8.445, 4.948], [1.188, 9.043, 5.2], [4.981, 2.749, 4.238], [2.048, 0.329, 7.839], [10.194, 10.541, 2.713]], "O": [[9.762, 4.33, 1.776], [2.094, 1.806, 6.432], [0.704, 2.17, 8.652], [8.677, 1.192, 8.146], [4.83, 3.727, 10.752], [4.733, 0.998, 10.67], [5.295, 8.396, 8.055], [4.182, 3.215, 2.154], [2.107, 8.096, 1.972], [3.642, 8.519, 10.833], [2.72, 10.712, 1.472], [2.037, 10.802, 9.872], [6.352, 7.59, 10.457], [3.296, 3.859, 4.941], [10.47, 5.635, 4.116], [3.362, 1.366, 3.982], [10.582, 8.477, 3.71], [7.765, 6.663, 4.601], [6.16, 1.508, 2.857], [7.838, 6.73, 7.585], [4.184, 10.915, 7.671], [8.363, 9.342, 0.905], [8.423, 10.239, 3.85], [10.562, 6.861, 1.336], [6.475, 1.859, 5.473], [0.742, 8.082, 9.969], [9.573, 3.873, 10.167], [10.666, 7.737, 6.325], [5.088, 4.685, 6.949], [8.409, 3.657, 4.012], [2.1, 5.302, 2.578], [3.262, 3.154, 8.612], [5.939, 9.302, 5.327], [0.577, 3.791, 5.741], [9.339, 9.276, 9.293], [0.963, 10.804, 3.982], [4.174, 5.954, 0.83], [1.123, 4.627, 10.776], [1.733, 6.918, 4.752], [0.193, 10.474, 7.067], [7.985, 4.06, 7.022], [2.31, 9.104, 7.023], [6.778, 10.337, 9.357], [5.824, 4.776, 4.256], [10.939, 9.755, 0.941], [6.096, 2.136, 8.267], [4.626, 7.127, 3.224], [6.891, 4.728, 9.439], [2.035, 2.464, 0.461], [5.378, 9.125, 1.967], [9.103, 1.451, 2.506], [3.403, 9.472, 4.41], [7.355, 1.697, 0.109], [7.252, 6.619, 1.755], [4.26, 7.101, 5.942], [7.06, 3.923, 1.502], [2.053, 5.473, 7.144], [10.544, 5.234, 7.797], [8.508, 9.525, 6.692], [9.259, 6.475, 10.164], [4.172, 5.989, 9.093], [10.142, 1.463, 0.04], [9.066, 1.494, 5.618], [0.538, 2.642, 3.188]], "Sn": [[7.461, 5.214, 3.161], [8.829, 2.757, 0.934], [0.329, 5.819, 6.015], [1.815, 9.273, 0.273], [2.905, 4.314, 0.949], [1.635, 3.503, 7.538], [4.296, 9.177, 6.505], [7.817, 1.257, 4.049], [5.663, 2.31, 1.059], [1.833, 2.51, 4.605], [5.127, 3.826, 8.757], [8.72, 5.139, 8.615], [9.831, 8.258, 0.05], [0.751, 6.846, 2.94]]}}, "run_times": ["melt and quench on the learned potential PET-MAD-S 1.6, 6 runs (102 atoms): 2,312 to 3,152 s each on 16 vCPUs (AMD EPYC, Intel Xeon).", "r²SCAN+rVV10 relaxation in VASP, 6 runs (102 atoms): 660 to 4,193 s each on 16 vCPUs (AMD EPYC, Intel Xeon).", "r²SCAN response to a field in VASP, 4 runs (102 atoms): 1,632 to 3,161 s each on 16 vCPUs (AMD EPYC, Intel Xeon).", "r²SCAN+rVV10 force constants in VASP, 4 runs (102 atoms): 1,277 to 1,731 s each on 16 vCPUs (AMD EPYC).", "r²SCAN+rVV10 elastic constants in VASP, 6 runs (102 atoms): 2,187 to 4,178 s each on 16 vCPUs (AMD EPYC, Intel Xeon).", "HSE06 levels in VASP, 4 runs (102 atoms): 259 to 524 s each on 16 vCPUs (AMD EPYC, Intel Xeon).", "r²SCAN optical spectrum in VASP, 4 runs (102 atoms): 1,290 to 2,316 s each on 16 vCPUs (AMD EPYC, Intel Xeon)."]}